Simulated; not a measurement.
{"formula": "KLaSiO4", "space_group": "Pnma", "property": "refractive index and optical absorption", "method": {"name": "r²SCAN by independent particles, moved to HSE06's gap, without excitons, local fields, phonons or spin–orbit coupling", "program": "dft", "known_error": "In our tests on 54 crystals with direct gaps over 1.2 eV, it missed the refractive index measured below the gap by 3% on average, while Abbe numbers were about a quarter too high, and absorption near the edge was often only half the measured."}, "notes": ["r²SCAN misplaces the f levels of La, so the transitions from or to them are unreliable.", "The onsets share the error of HSE06's gap. In our tests on 19 crystals other than halides to which it gave over 6 eV, HSE06 missed the measured gap, mostly an edge of absorption, by 0.65 eV on average, and was usually too narrow.", "The remaining notes are on the crystal's structure and ground state.", "The gap in r²SCAN is typically 20 to 30% too narrow, by our tests."], "values": {"refractive_index_at_long_wavelengths": 1.77, "electronic_permittivity": 3.12, "refractive_index_at_589_nm": 1.79, "refractive_index_at_589_nm_by_polarisation": {"along a": 1.8, "along b": 1.77, "along c": 1.79}, "birefringence_at_long_wavelengths": 0.036, "birefringence_at_589_nm": 0.037, "abbe_number": 57, "onset_of_direct_absorption_at_1_per_μm_eV": 6.65, "onset_above_band_gap_eV": 0.18, "onset_of_direct_absorption_at_10_per_μm_eV": 6.78, "direct_absorption_at_589_nm_per_μm": 0, "efficiency_of_an_ideal_solar_cell_0.5_μm_thick_by_direct_absorption_percent": 0.0}, "measured": ["Measured on KLaSiO4 (phase not stated): refractive index 1.867 (at 589 nm, middle principal value).", "Measured on KLaSiO4 (hexagonal): refractive index 1.867 (at 589 nm, in the basal plane).", "Measured on KLaSiO4 (hexagonal): refractive index 1.84 (at 589 nm, along c).", "Measured on KLaSiO4 (phase not stated): refractive index 1.84 (at 589 nm, least principal value)."], "structure": {"cell": {"a": 7.302, "b": 5.555, "c": 9.584}, "sites": [["K", "4c", 0.151, 0.25, 0.0826], ["La", "4c", -0.0001, 0.25, 0.6929], ["Si", "4c", 0.2291, 0.25, 0.416], ["O", "4c", 0.0066, 0.25, 0.4301], ["O", "4c", 0.3123, 0.25, 0.575], ["O", "8d", 0.2086, 0.5078, 0.8324]], "relaxed_in": "r²SCAN", "starting_structure": "a guess, made by putting other elements into another crystal's structure, and relaxing or resizing it with learned potentials"}, "ground_state": {"method": "r²SCAN", "program": "dft", "energy_above_hull_meV_per_atom": 0, "magnetic_order": "none"}, "notes_on_the_results": {"notes": ["Every transition is moved up by 1.32 eV, which makes the least direct gap 6.48 eV, as in HSE06. That is also its band gap, to within 0.02 eV.", "The transition across r²SCAN's least direct gap, at Γ, is forbidden or nearly so: its Kane energy 2|p|²/m is under 0.01 eV. The first transition at that point whose mean Kane energy is 1 eV or more lies 0.89 eV higher.", "Some polarisation reaches 1 per μm at 6.57 eV, and at 6.67 eV all of them do, a spread of 0.10 eV. By axis, it is first reached at 6.67 eV along a, 6.57 eV along b and 6.66 eV along c.", "Up to 13 eV, the mean ε₂, smoothed by 0.1 eV, has peaks of 2.5 at 8.4 eV and 4.8 at 10.1 eV."]}, "run_times": {"this_property": ["HSE06 single point with band energies (28 atoms, 18 k-points, bands at 8 k-points): 14 s on 16 vCPUs (AMD EPYC).", "r²SCAN single point with independent-particle optics (28 atoms, 54 k-points, 228 bands, k·p interpolation between the k-points): 74 s on 4 vCPUs (Intel Xeon).", "r²SCAN single point with independent-particle optics (28 atoms, 54 k-points, 1 k-point for the optics, 101 empty bands): 32 s on 4 vCPUs (Intel Xeon).", "Together these used 11 vCPU-minutes."]}}